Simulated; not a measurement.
{"formula": "BaMn3(PO4)3", "space_group": "Imma", "property": "dielectric response", "method": {"name": "r²SCAN+U (U = 1.7 eV on Mn) finite displacements for the vibrations and the Born charges, by forces and Berry phases, and HSE06 perturbation theory for the electronic permittivity, at 0 K, in its magnetic order", "program": "dft", "known_error": "In our tests of this method on magnetic insulators in which HSE06 gave a value, most of them with a U, the electronic permittivity was typically 5% from the measured one (12 crystals, whose mean errors reached 10%), and the static one typically 7% (15, many measured at room temperature, whose mean errors reached 21%)."}, "notes": ["Perturbation theory here doesn't take r²SCAN with spin, so the electronic permittivity is HSE06's, on the same structure.", "The indices and the reflectance, at normal incidence, hold well below the gap and above the vibrations, and the polarisability is by Clausius and Mossotti's relation. A single permittivity is a mean over directions, and the single index and the reflectance follow from the mean electronic permittivity. The principal indices are listed lowest first, and the birefringence is their spread.", "Tensors have x along a and y in the plane of a and b, and a Born tensor is that of the atom at its site's listed position, with a row for each direction of the field. An element's sites are numbered in the structure's order.", "The listed frequencies are harmonic, at Γ and transverse, with each degenerate set given once. Stability away from Γ wasn't calculated.", "The remaining notes are on the crystal's structure and ground state.", "In our tests on oxides of divalent Mn or Ni, the gap in r²SCAN with a U was mostly too narrow, by up to 1.8 eV.", "r²SCAN+U can choose the wrong magnetic order, or give one to a crystal that really has none."], "caution": "Some of these results are doubtful; see the notes after them.", "structure": {"cell": {"a": 10.407, "b": 14.005, "c": 6.729}, "sites": [["Ba", "4e", 0, 0.25, 0.3871], ["Mn", "4a", 0, 0, 0], ["Mn", "8g", 0.25, 0.6322, 0.25], ["P", "4e", 0, 0.25, 0.8995], ["P", "8g", 0.25, 0.0707, 0.25], ["O", "8h", 0, 0.1598, 0.0263], ["O", "8i", 0.1183, 0.25, 0.7581], ["O", "16j", 0.1381, 0.0018, 0.7999], ["O", "16j", 0.2113, 0.1304, 0.4287]], "relaxed_in": "r²SCAN+U (U = 1.7 eV on Mn)", "starting_structure": "a measured one from the Crystallography Open Database"}, "values": {"static_permittivity": 9.1, "electronic_permittivity": 3.27, "ionic_permittivity": 5.84, "refractive_index": 1.81, "principal_refractive_indices": [1.714, 1.802, 1.902], "birefringence": 0.188, "reflectance_below_the_gap": 0.083, "electronic_polarisability_Å3_per_formula_unit": 25.2, "static_permittivity_tensor": [[10.9, 0, 0], [0, 7.53, 0], [0, 0, 8.85]], "electronic_permittivity_tensor": [[3.62, 0, 0], [0, 2.94, 0], [0, 0, 3.25]], "born_charges_e": [{"site": "Ba", "mean": 2.72, "tensor": [[2.79, 0, 0], [0, 2.46, 0], [0, 0, 2.92]]}, {"site": "Mn1", "mean": 3.43, "tensor": [[4.44, 0, 0], [0, 2.62, 0.34], [0, 0.56, 3.23]]}, {"site": "Mn2", "mean": 2.54, "tensor": [[2.23, 0, 0.27], [0, 2.6, 0], [0.24, 0, 2.79]]}, {"site": "P1", "mean": 3.65, "tensor": [[3.85, 0, 0], [0, 3.38, 0], [0, 0, 3.71]]}, {"site": "P2", "mean": 3.91, "tensor": [[4.75, 0, 0.27], [0, 3.09, 0], [1.3, 0, 3.9]]}, {"site": "O1", "mean": -1.82, "tensor": [[-1.18, 0, 0], [0, -2.53, 0.41], [0, 0.45, -1.76]]}, {"site": "O2", "mean": -2.12, "tensor": [[-2.66, 0, 0.63], [0, -1.87, 0], [0.63, 0, -1.82]]}, {"site": "O3", "mean": -1.96, "tensor": [[-2.85, 1.45, 1.25], [0.38, -1.29, -0.1], [1.36, -0.9, -1.73]]}, {"site": "O4", "mean": -1.75, "tensor": [[-1.49, 0.34, 0.06], [0.4, -1.47, -0.33], [0, -0.45, -2.29]]}], "infrared_active_frequencies_cm-1": [84, 97, 100, 123, 126, 144, 154, 168, 171, 184, 186, 204, 213, 221, 225, 230, 243, 251, 259, 266, 278, 288, 305, 387, 395, 401, 452, 465, 532, 538, 564, 567, 568, 588, 590, 619, 836, 848, 908, 948, 957, 1032, 1037, 1090, 1112, 1117], "permittivity_that_each_adds": [0.11, 0.32, 0.0, 0.02, 0.11, 0.42, 0.09, 0.04, 0.59, 0.34, 0.08, 0.0, 0.39, 0.23, 0.1, 0.17, 0.0, 0.02, 0.51, 0.34, 0.0, 0.41, 0.0, 0.24, 0.06, 0.02, 0.0, 0.01, 0.09, 0.03, 0.0, 0.0, 0.0, 0.09, 0.04, 0.02, 0.42, 0.14, 0.03, 0.01, 0.07, 0.07, 0.06, 0.04, 0.01, 0.07], "other_optical_frequencies_cm-1": [67, 79, 79, 88, 90, 121, 122, 127, 136, 147, 167, 177, 185, 191, 196, 207, 210, 223, 224, 229, 233, 243, 254, 254, 255, 267, 271, 276, 296, 300, 313, 313, 374, 400, 412, 438, 445, 454, 462, 472, 474, 513, 544, 547, 551, 567, 581, 594, 599, 604, 620, 812, 893, 906, 910, 911, 960, 989, 1021, 1035, 1051, 1060, 1096, 1098, 1107], "highest_polar_longitudinal_frequency_cm-1": 1183}, "ground_state": {"method": "r²SCAN+U", "program": "dft", "energy_above_hull_meV_per_atom": 0, "magnetic_order": "ferromagnetic", "kind_of_order_is_decided_in_this_method": false}, "notes_on_the_results": {"notes": ["Of the 5.84 that the ions add to the mean permittivity, 0.59 comes from the vibration at 171 cm⁻¹ (kinetic energy 70% O and 22% Mn) and 0.51 from that at 259 cm⁻¹ (71% O and 24% Mn). The lowest vibration that adds 0.1 or more is at 84 cm⁻¹ (37% Mn, 36% Ba and 21% O), and adds 0.11. The polar vibrations' mean frequency, weighted by what each adds and taken over inverse squares, is 193 cm⁻¹.", "The lowest optical vibration's kinetic energy is 83% Ba, and the highest one's 56% O and 44% P.", "Where the gap without exact exchange is narrow or closed, as it is here, HSE06's electronic permittivity can be far off.", "The structure's symmetry forbids piezoelectricity.", "For comparison, the crystal was relaxed again and calculated wholly in PBEsol, with a U of 3.9 eV on Mn. Its volume there is the same. That gives a mean electronic permittivity of 4.51 and a static one of 10.4, with the lowest vibration at 67 cm⁻¹. That relaxation, and any run in PBEsol with phonons or Berry phases, count in this record's times, but not in its values.", "The remaining notes are on the crystal's structure and ground state.", "The magnetic order is undecided, since the lowest states are too close to rank with confidence.", "The gap depends on the order: in r²SCAN+U and on the same k-points, another state, with opposed spins and no net moment, has a gap that is 0.09 eV wider."]}, "run_times": {"this_property": ["r²SCAN+U finite-difference Γ-point phonons with their ground state (38 atoms, 96 k-points, spin-polarised): 85 min on 16 vCPUs (AMD EPYC).", "r²SCAN+U single point with Berry-phase polarisation, 35 runs (38 atoms, 6×6×6 k-mesh, spin-polarised): 4.9 to 15 min each on 32 vCPUs (AMD EPYC), summing to 6.1 h.", "HSE06 single point (38 atoms, 24 k-points, spin-polarised): 15 min on 16 vCPUs (AMD EPYC).", "HSE06 DFPT permittivity and Born charges with their ground state (38 atoms, 24 k-points, spin-polarised): 2.3 h on 32 vCPUs (AMD EPYC).", "PBEsol+U single point, 2 runs (38 atoms, 24 k-points, spin-polarised): 31 s to 1.9 min each on 4 vCPUs.", "PBEsol+U single point, 2 runs (38 atoms, spin-polarised): 23 s (96 k-points) and 35 s (128 k-points) on 16 vCPUs (AMD EPYC).", "PBEsol+U search for the lowest filling of the orbitals (38 atoms, 9 k-points, spin-polarised, light settings): 37 s on 4 vCPUs (AMD EPYC).", "PBEsol+U relaxation (38 atoms, 45 k-points, spin-polarised, 6 steps): 37 s on 16 vCPUs (AMD EPYC).", "PBEsol+U single point with band energies, 2 runs (38 atoms, 96 k-points, spin-polarised): 37 s (bands at 15 k-points) and 48 s (bands at 55 k-points) on 16 vCPUs (AMD EPYC).", "PBEsol+U DFPT Γ-point phonons, permittivity and Born charges with their ground state (38 atoms, 96 k-points, 8×8×8 k-mesh for the field's response in a reduced basis, spin-polarised): 1.9 h on 32 vCPUs (Intel Xeon).", "Together these used 359 vCPU-hours."]}}